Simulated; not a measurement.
{"formula": "Sr2AgZn3Si4", "space_group": "P-4m2", "property": "plasma frequency and Fermi velocity", "method": {"name": "r²SCAN", "program": "The DFT code and BoltzTraP2 26.3.1", "known_error": "In our tests on 28 metals, its plasma frequencies missed the measured ones by 13% in the median and were mostly too high, most of all in the magnets Fe and FeSn, at 1.7 and 2.6 times the measured."}, "notes": ["BoltzTraP2 interpolated the bands from 4464 irreducible k-points. The sums over the Fermi surface are at 300 K, without spin–orbit coupling. The plasma frequency is Drude's, unscreened. All electrons are taken to have one mean free path λ, which isn't calculated. Correlations that make electrons heavier are left out."], "values": {"plasma_frequency_eV": 4.6, "rms_fermi_velocity_1e5_m_per_s": 7.1, "resistivity_times_mean_free_path_1e-16_ohm_m2": 18.8, "lowest_plasma_frequency_eV": 2.2, "highest_plasma_frequency_eV": 5.42, "resistivity_times_mean_free_path_along_best_axis_1e-16_ohm_m2": 13.9, "resistivity_times_mean_free_path_along_worst_axis_1e-16_ohm_m2": 62.3}, "structure": {"cell": {"a": 4.271, "c": 10.611}, "sites": [["Sr", "2g", 0, 0.5, 0.2512], ["Ag", "1a", 0, 0, 0], ["Zn", "1b", 0.5, 0.5, 0], ["Zn", "2g", 0, 0.5, 0.6331], ["Si", "1c", 0.5, 0.5, 0.5], ["Si", "1d", 0, 0, 0.5], ["Si", "2g", 0, 0.5, 0.8642]], "relaxed_in": "r²SCAN", "starting_structure": "a calculated one from the Alexandria database"}, "ground_state": {"method": "r²SCAN", "program": "dft", "energy_above_hull_meV_per_atom": 70, "magnetic_order": "none"}, "notes_on_the_results": {"notes": ["The plasma frequency is 5.42 eV in the ab plane and 2.20 along c, with a root mean square of 4.60. On their own k-mesh, these sums have 0.31 states per eV and atom at the Fermi level.", "The resistivity times λ is 13.9 × 10⁻¹⁶ Ω m² in the ab plane and 62.3 along c, with a harmonic mean of 18.8."]}, "run_times": {"this_property": ["r²SCAN single point with band energies (10 atoms, 256 k-points, bands at 50 k-points): 22 s on 4 vCPUs (AMD EPYC).", "r²SCAN single point with band energies, 12 runs (10 atoms, 256 k-points): from 10 s (bands at 252 k-points) to 41 s (bands at 1,672 k-points) on 16 vCPUs (AMD EPYC), summing to 4.5 min.", "BoltzTraP2, band interpolation and Boltzmann transport, 5 runs (10 atoms, 6 bands): from 5 s (50 irreducible k-points) to 26 s (1,672 irreducible k-points) on 4 vCPUs (Intel Xeon), summing to 58 s.", "BoltzTraP2, band interpolation and Boltzmann transport (10 atoms, 6 bands, 4,464 irreducible k-points): 2.0 min on 32 vCPUs (AMD EPYC).", "Together these used 2.4 vCPU-hours."]}}